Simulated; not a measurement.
{"formula": "MgV2O6", "space_group": "C2/m", "property": "relaxed structure and ground state", "method": {"name": "vdW-DF3-opt2", "program": "VASP 6.6.1", "in_general": "The crystal is relaxed with density functional theory in VASP, a plane-wave PAW code, using vdW-DF3-opt2, a nonlocal van der Waals functional, with spin. DFT starts from a learned potential's guess (PET-MAD or PET-OMat) where that lies near the starting structure, and from the starting structure too where the guess goes far. A few collinear magnetic orders are tried wherever a moment survives, and the relaxation keeps the starting symmetry unless such an order lowers it. All this is at 0 K, for perfectly ordered crystals, without zero-point energy, spin–orbit coupling or a Hubbard U. VASP gives the energies, forces and stresses, and our own optimiser moves the atoms and the cell, with the stress corrected for the finite cutoff."}, "values": {"volume_Å3_per_atom": 11.1, "density_g_per_cm3": 3.69, "formation_energy_eV_per_atom": -2.632, "band_gap_eV": 2.55, "least_direct_gap_eV": 2.56, "magnetic_order": "none"}, "structure": {"cell": {"a": 9.319, "b": 3.465, "c": 6.723, "beta": 113.02}, "sites": [["Mg", "2a", 0, 0, 0], ["V", "4i", 0.189, 0, 0.6524], ["O", "4i", 0.0333, 0, 0.7185], ["O", "4i", 0.3106, 0, 0.4391], ["O", "4i", 0.346, 0, 0.8867]], "relaxed_in": "vdW-DF3-opt2", "starting_structure": "a measured one from the Crystallography Open Database", "before_relaxation": {"space_group": "C2/m", "cell": {"a": 9.279, "b": 3.502, "c": 6.731, "beta": 111.77}, "sites": [["Mg", "2a", 0, 0, 0], ["V", "4i", 0.1949, 0, 0.6564], ["O", "4i", 0.0393, 0, 0.7236], ["O", "4i", 0.307, 0, 0.4348], ["O", "4i", 0.3483, 0, 0.8867]]}}, "measured": ["Measured at an unlisted temperature: a = 9.279 Å, b = 3.502 Å, c = 6.731 Å and β = 111.77° (Ng and Calvo, Canadian Journal of Chemistry 50, 3619, 1972; COD 1522587). The relaxed volume is 1.6% smaller. In the measured cell, the relaxed fractional coordinates put every atom within 0.06 Å of its measured place."], "notes_on_the_results": {"notes": ["Relaxed MgV₂O₆: space group C2/m, 9 atoms in the primitive cell, 11.10 Å³ per atom, 3.69 g/cm³", "Neighbours: Mg has 6 O (2 at 2.03 and 4 at 2.19 Å) [MgO₆ octahedron, angles 75 to 105°]. V has 5 O (4 at 1.67 to 1.84 and 1 at 2.15 Å) [distorted VO₅ square pyramid; 1 more O at 2.54 Å]. O1 has 1 V at 1.67 Å and 1 Mg at 2.03 Å. O2 has 3 V (2 at 1.84 and 1 at 2.15 Å, the nearest two 141° apart). O3 has 1 V at 1.68 Å and 2 Mg at 2.19 Å. The shortest V–V distance is 3.21 Å, Mg–V 3.40 Å and Mg–Mg 3.47 Å.", "DFT ends in this structure both from the starting structure and from a learned potential's guess.", "Formation energy: −2.632 eV per atom, from hcp Mg (space group P6_3/mmc), bcc V (space group Im-3m) and O₂ molecules.", "Magnetism: no moments survive from a start with parallel spins.", "Band gap (vdW-DF3-opt2): 2.55 eV, indirect, from a point near k = (0.49, 0.37, 0.35) to a point near k = (0.56, 0.38, −0.57). At their nearest, the two edges' k-points lie 0.12 Å⁻¹ apart. The least direct gap is 2.56 eV, at a point near k = (0.52, 0.38, −0.62). Here k is in the reciprocal axes of the conventional cell."]}, "run_times": {"this_calculation": ["VASP, vdW-DF3-opt2 single point, 3 runs (9 atoms): from 59 s (60 k-points, spin-polarised, light settings) to 1.7 min (240 k-points) on 16 vCPUs, summing to 3.8 min.", "The learned potential PET-OMat, finite-difference Hessian to precondition DFT's relaxation, 3 runs (9 atoms): 8 to 12 s each on 4 vCPUs (AMD EPYC), summing to 30 s.", "VASP, vdW-DF3-opt2 relaxation, 3 runs (9 atoms): from 69 s (30 k-points, 4 steps) to 13 min (50 k-points, 25 steps) on 16 vCPUs (AMD EPYC), summing to 15 min.", "VASP, vdW-DF3-opt2 single point with band energies (9 atoms, 108 k-points, bands at 340 k-points): 3.8 min on 16 vCPUs (Intel Xeon).", "Together these used 6.1 vCPU-hours."]}}